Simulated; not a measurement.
{"what": "The passage of one Re atom through monolayer 1H-MoS₂ with no defect.", "series": ["Metals through monolayer 1H-MoS₂ with no defect (the metal changes)", "Re through openings in monolayer 1H-MoS₂ (the opening changes)", "Re through sheets with no defect (the sheet changes)"], "method": "Plane-wave PAW DFT in our DFT code, with a smooth cutoff about 450 eV, Gaussian smearing of 0.01 eV, a dipole correction and a search for lower electronic states at each minimum and top. Structures, and every value that names no other method, are from r²SCAN+rVV10 on Γ alone, at its own lattice constant. The values of HSE06+rVV10, rev-vdW-DF2, RPBE are single points at those structures, and not their own minima or saddles. HSE06's rVV10 has our DFT code's own fitted damping. RPBE has no dispersion. Each value under energies includes the change that r²SCAN+rVV10 gave on a Γ-centred 3×3 k-mesh. The periodic cell is neutral, with one guest, and the sheet free-standing, with no substrate, metal film or field. Energies are static, with no zero-point or thermal terms, and with collinear spin and no spin–orbit coupling.", "search": "The learned potential PET-MAD-S 1.6 proposed the structures: it dropped the atom on up to ten spots of each face (or of one, where they're alike) and put it at 16 random places in the sheet, all within 2.4 Å of the cell's middle, and relaxed 11 ways through, of which 3 had their minima relaxed in DFT. The minima and tops given here were then relaxed in r²SCAN+rVV10, with every atom free and the cell fixed, the tops by a climbing elastic band. The atom was also dropped on any of the usual sites that those lacked in r²SCAN+rVV10 itself. The path is the lowest over all those hops, which may be joined through copies by symmetry. Hops that looked far lower than the highest weren't climbed. No path was tried on which the atom stays behind in place of one of the sheet's, so a lower route may exist.", "lab_check": "The barriers are unchecked, as we found no measured one for a metal's passage through a known opening. Against related measurements, mostly on supported sheets or bulk crystals, r²SCAN+rVV10 missed two of our marks. Taking a top under the free atom's energy plus 0.3 eV as passable, it gave 4 of 5 reported outcomes (3 of them inferred with DFT's help), but not the only one that was blocked, Au at bilayer silica. For K on graphene it gave a binding 46% (0.46 eV) stronger, and a height just over 7% lower, than those on graphite, against marks of 25% and 7%. It met our marks on 6 bond lengths in graphene's holes (1.2% off on average; 4 are EXAFS fits of N-doped carbon powders) and on adatoms' sites and magnetism (5 of 6 right, but not Co's site).", "known_errors": "The search can miss a lower path or minimum. A second one, with other random starts and twice the effort, moved 5 of 58 random cases' barriers by over 0.1 eV: one down by 0.4 eV (53%), and four up by 8 to 14%. Another learned potential led DFT to a barrier over 0.1 eV lower in 2 of 27 (by 4 to 5%), and to such a deeper minimum in 1 of 28 (by 7% of its binding). Cells about twice as large moved 10 barriers by 0.05 eV on average (1.5% of their mean, but 45% of the smallest), and their binding energies by up to 7%, though the cases that depend most on the k-mesh weren't among them. In 4 cases VASP, on the same structures, differed by up to 0.02 eV in the barrier (at most 8%) and up to 0.13 eV in the binding energy (29% of that one).", "definitions": "A minimum counts if the guest has pulled none of the sheet's atoms from its place, or else only where no other was found. A landing is the lowest such one that an atom dropped from that side relaxed into, which can lie within the sheet, or at which the proposed paths stopped at over 2.1 Å from the middle on that side, if the way from there has the same top. A barrier is the path's top over that landing, so it leaves out the energy to get away again afterwards. The binding energy is the free atom's and the empty sheet's, less that of the deepest minimum that counts, which needn't lie on the path. A height is over the sheet's middle plane, as that lies about the atom. The solid metal is hcp Re.", "doubts": ["Some of these results are doubtful; see the notes after them."], "empty_sheet": {"cell": "Mo27S54", "unstrained_lattice_constant_A": 3.172, "faces_are_alike": true, "widest_straight_channel_radius_to_the_nuclei_A": 1.83, "cell_moment_muB": {"r²SCAN+rVV10": 0.0, "HSE06+rVV10": 0.0, "rev-vdW-DF2": 0.0, "RPBE": 0.0}, "highest_filled_and_lowest_empty_level_from_the_upper_vacuum_eV": {"r²SCAN+rVV10": [-6.17, -4.39], "HSE06+rVV10": [-6.45, -4.27]}}, "free_atom_moment_muB": {"r²SCAN+rVV10": 5.0, "HSE06+rVV10": 5.0, "rev-vdW-DF2": 5.0, "RPBE": 5.0}, "outcome": "A trap lies on the path, out of which the atom has to climb about 3.2 eV in r²SCAN+rVV10, more than the barrier from above. In r²SCAN+rVV10 the cell's moment is 3 μB at the upper landing and 1 at the top, so the barrier assumes that the spin changes freely on the way.", "energies": {"barrier_from_above_eV": {"r²SCAN+rVV10": 1.5, "HSE06+rVV10": 0.94, "rev-vdW-DF2": 1.54, "RPBE": 1.89}, "binding_energy_eV": {"r²SCAN+rVV10": 2.69, "HSE06+rVV10": 2.4, "rev-vdW-DF2": 2.83, "RPBE": 1.79}, "top_over_the_free_atom_eV": {"r²SCAN+rVV10": -0.19, "HSE06+rVV10": -0.38, "rev-vdW-DF2": -0.32, "RPBE": 0.91}, "top_over_the_deepest_minimum_eV": {"r²SCAN+rVV10": 2.5, "HSE06+rVV10": 2.02, "rev-vdW-DF2": 2.5, "RPBE": 2.71}, "deepest_minimum_over_the_solid_metal_eV": {"r²SCAN+rVV10": 5.27}, "top_over_the_solid_metal_eV": {"r²SCAN+rVV10": 7.77}}, "landing_from_above": {"nearest_neighbours_A": {"S": [2.21, 2.21, 2.21], "Mo": [2.85]}, "guest_hirshfeld_moment_muB": 1.66, "guest_bader_charge_e": 0.66, "largest_move_of_a_sheet_atom_A": 0.09, "cell_moment_muB": {"r²SCAN+rVV10": 3.0, "HSE06+rVV10": 3.0, "rev-vdW-DF2": 3.0, "RPBE": 3.0}, "highest_filled_and_lowest_empty_level_from_the_upper_vacuum_eV": {"r²SCAN+rVV10": [-5.19, -4.51], "HSE06+rVV10": [-5.43, -4.28]}}, "top_of_the_path": {"nearest_neighbours_A": {"S": [2.37, 2.37, 2.41, 2.44, 2.44, 2.45], "Mo": [2.38, 2.41, 2.41]}, "guest_hirshfeld_moment_muB": 0.03, "guest_bader_charge_e": 0.8, "sheet_bonds_opened": ["Mo–S from 2.40 to 3.08 Å", "Mo–S from 2.40 to 3.08 Å"], "largest_move_of_a_sheet_atom_A": 0.69, "cell_moment_muB": {"r²SCAN+rVV10": 1.0, "HSE06+rVV10": 1.0, "rev-vdW-DF2": 1.0, "RPBE": 1.0}, "highest_filled_and_lowest_empty_level_from_the_upper_vacuum_eV": {"r²SCAN+rVV10": [-5.01, -4.73], "HSE06+rVV10": [-5.23, -4.56]}, "energy_of_bending_the_sheet_alone_eV": 7.31}, "lower_minimum_with_an_atom_of_the_sheet_out_of_its_place": {"under_the_deepest_that_counts_eV": 0.64, "from_the_axis_A": 1.03, "nearest_neighbours_A": {"S": [2.11, 2.42, 2.42], "Mo": [2.56, 2.56, 3.04]}, "sheet_bonds_opened": ["Mo–S from 2.40 to 4.26 Å", "Mo–S from 2.40 to 4.25 Å", "Mo–S from 2.40 to 3.80 Å"]}, "structures": {"about": "Cartesian positions in Å, from r²SCAN+rVV10, of the guest and of 24 of the sheet's atoms about its way.", "cell": [[14.276, 8.242, 0.0], [-14.276, 8.242, 0.0], [0.0, 0.0, 17.0]], "empty": ["Mo 3.17 1.83 0.00", "Mo 0.00 1.83 0.00", "S 1.59 0.92 1.56", "S 1.59 0.92 -1.56", "S 0.00 3.66 1.56", "S 0.00 3.66 -1.56", "Mo -3.17 -3.66 0.00", "S -1.59 -4.58 1.56", "S -1.59 -4.58 -1.56", "Mo 0.00 -3.66 0.00", "Mo -1.59 -0.92 0.00", "S 0.00 -1.83 1.56", "S 0.00 -1.83 -1.56", "Mo 1.59 -0.92 0.00", "S 3.17 -1.83 1.56", "S 3.17 -1.83 -1.56", "Mo -4.76 -0.92 0.00", "S -3.17 -1.83 1.56", "S -3.17 -1.83 -1.56", "S -4.76 0.92 1.56", "S -4.76 0.92 -1.56", "Mo -3.17 1.83 0.00", "S -1.59 0.92 1.56", "S -1.59 0.92 -1.56"], "landing_from_above": ["Re -1.59 -0.92 2.80", "Mo 3.17 1.83 0.00", "Mo 0.02 1.83 0.00", "S 1.59 0.92 1.56", "S 1.59 0.92 -1.56", "S 0.01 3.67 1.55", "S 0.00 3.67 -1.56", "Mo -3.17 -3.68 0.00", "S -1.59 -4.58 1.56", "S -1.59 -4.59 -1.56", "Mo -0.01 -3.68 0.00", "Mo -1.59 -0.92 -0.05", "S 0.04 -1.86 1.63", "S 0.01 -1.84 -1.55", "Mo 1.60 -0.90 0.00", "S 3.18 -1.83 1.55", "S 3.18 -1.84 -1.56", "Mo -4.77 -0.90 0.00", "S -3.21 -1.86 1.63", "S -3.18 -1.84 -1.55", "S -4.76 0.92 1.56", "S -4.76 0.92 -1.56", "Mo -3.19 1.83 0.00", "S -1.59 0.96 1.63", "S -1.59 0.93 -1.55"], "top_of_the_path": ["Re -0.09 -0.05 0.11", "Mo 3.19 1.84 0.09", "Mo -0.01 2.36 0.11", "S 1.59 0.92 1.62", "S 1.53 0.88 -1.41", "S 0.01 3.99 1.72", "S 0.00 3.92 -1.59", "Mo -3.31 -3.74 -0.13", "S -1.65 -4.54 1.50", "S -1.58 -4.59 -1.60", "Mo 0.01 -3.69 0.00", "Mo -2.11 -1.22 -0.33", "S 0.19 -1.87 1.61", "S 0.04 -1.86 -1.52", "Mo 2.04 -1.18 0.11", "S 3.46 -1.99 1.72", "S 3.40 -1.96 -1.59", "Mo -4.90 -0.99 -0.13", "S -3.35 -1.93 1.45", "S -3.56 -2.05 -1.90", "S -4.76 0.84 1.50", "S -4.76 0.93 -1.60", "Mo -3.19 1.86 0.00", "S -1.52 1.10 1.61", "S -1.59 0.96 -1.52"]}, "notes_on_the_results": {"doubts": ["The top is a crossing of two electronic states, and not a smooth saddle. Other functionals would put that crossing elsewhere, so their single points there are probably too low."]}, "run_times": ["relaxation with r²SCAN+rVV10 in our DFT code (3 atoms): 6 s on 8 vCPUs (AMD EPYC).", "starting structures, relaxed by the learned potential PET-MAD-S 1.6 (81 atoms): 48 s on 4 vCPUs (AMD EPYC).", "r²SCAN+rVV10 relaxations in our DFT code, with searches for lower electronic states, 13 runs (81 to 82 atoms): 88 to 1,116 s each on 16 vCPUs (AMD EPYC).", "a search for resting places and paths, by the learned potential PET-MAD-S 1.6 (82 atoms): 1,435 s on 8 vCPUs (Intel Xeon).", "r²SCAN+rVV10 climbing elastic band in our DFT code, with a search for lower electronic states at its top, 7 runs (82 atoms): 1,018 to 2,195 s each on 16 vCPUs (AMD EPYC).", "single points in our DFT code, with searches for lower electronic states, by r²SCAN+rVV10, rev-vdW-DF2, RPBE, 5 runs (1 to 82 atoms): 41 to 930 s each on 16 vCPUs (AMD EPYC).", "HSE06+rVV10 single point in our DFT code, started from r²SCAN+rVV10's, with searches for lower electronic states, 5 runs (1 to 82 atoms): 19 to 63 s each on one H200.", "single points in our DFT code, with searches for lower electronic states, by r²SCAN+rVV10 (81 atoms): 225 s on 16 vCPUs (AMD EPYC).", "r²SCAN+rVV10 relaxation of the solid metal in our DFT code (2 atoms): 11 s on 8 vCPUs (AMD EPYC)."]}